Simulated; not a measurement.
{"formula": "Bi4Cu4S9", "space_group": "Pnma", "property": "point defect", "of": {"defect": "Br on S's site", "site": ["S", "4c", 0.0303, 0.25, 0.8842]}, "method": {"name": "HSE06 supercell at one k-point, with the atoms held where r²SCAN left them after a search in PBEsol, and corrected for its size", "program": "VASP 6.6.1, with our DFT code for the band gap and the permittivities, and pydefect 0.10.1 for the correction"}, "notes": ["Only the nearest neighbours are listed, so longer bonds may be left out.", "The remaining notes are on the crystal's structure and ground state.", "The ground state's band edges weren't searched for again with spin–orbit coupling, so its gap with that may be too wide. The ground state's two gaps alone don't show whether spin–orbit coupling has inverted the bands.", "r²SCAN puts Cu's and Ag's filled d levels too high, so such a compound's gap is typically 0.6 to 1.1 eV too narrow, and can close.", "With spin–orbit coupling a gap in r²SCAN is usually too narrow, unless the bands are inverted, so it needn't be nearer the real one than the gap without."], "caution": "Some of these results are doubtful; see the notes after them.", "structure": {"cell": {"a": 31.896, "b": 3.924, "c": 11.616}, "sites": [["Bi", "4c", 0.0275, 0.25, 0.1302], ["Bi", "4c", 0.2205, 0.25, 0.8524], ["Bi", "4c", 0.3918, 0.25, 0.2644], ["Bi", "4c", 0.4097, 0.25, 0.896], ["Cu", "4c", 0.0153, 0.25, 0.5816], ["Cu", "4c", 0.1362, 0.25, 0.1122], ["Cu", "4c", 0.1947, 0.25, 0.5657], ["Cu", "4c", 0.3053, 0.25, 0.6575], ["S", "4c", 0.0203, 0.25, 0.3691], ["S", "4c", 0.0303, 0.25, 0.8842], ["S", "4c", 0.0857, 0.25, 0.6089], ["S", "4c", 0.1435, 0.25, 0.9195], ["S", "4c", 0.154, 0.25, 0.4027], ["S", "4c", 0.1899, 0.25, 0.2473], ["S", "4c", 0.2628, 0.25, 0.5068], ["S", "4c", 0.3165, 0.25, 0.1733], ["S", "4c", 0.4023, 0.25, 0.6683]], "relaxed_in": "r²SCAN", "starting_structure": "a measured one from the Crystallography Open Database"}, "values": {"host_band_gap_eV": 1.55, "stable_charges": [1, -1], "transition_levels": [{"charges": "+1/-1", "above_valence_band_eV": 1.44, "below_conduction_band_eV": 0.11}]}, "ground_state": {"method": "r²SCAN", "program": "our DFT code", "energy_above_hull_meV_per_atom": 17, "magnetic_order": "none"}, "notes_on_the_results": {"notes": ["Charges from +1 to −1 were calculated, in a supercell of 204 atoms whose images lie 11.6 Å apart. There, at one mean-value k-point, away from Γ, VASP relaxed 13 defect structures with PBEsol, and then, with r²SCAN, the best at each charge that the defect held. A relaxation stops, often at its first step in the second functional, once it is predicted to gain under 4 meV more in the first or 8 meV in the second, and that gain is counted. One that runs out of steps may have up to 50 meV left. The size correction (after Kumagai and Oba) uses a static permittivity of 22 to 103 by axis. Of three sites it is on the one that is lowest at a charge of +1, by 0.14 and 0.49 eV in PBEsol. Its other charges were started only there, and on another site its levels may differ. Of the nine sites that S has, only three were calculated.", "VASP then ran HSE06 on three of the defect's structures and on the perfect cell, with the atoms held. Those are the states that were stable in r²SCAN or might become so, and the hybrid hasn't tested any other charge. The valence-band top is the perfect cell's highest level, moved by r²SCAN's step from its k-point to the true top, and the gap of 1.5 eV is HSE06's by our DFT code. These values leave out spin–orbit coupling, which narrows the ground state's gap by 0.48 eV.", "As the Fermi level rises through the gap, the defect's charge goes from +1 to −1. (+1/−1) lies 1.44 eV above the valence-band top and 0.11 eV below the conduction-band bottom. It takes more than one electron at once (negative U), and there the charge 0 lies 0.11 eV higher by a hydrogen-like estimate.", "Counting from the valence-band top, the study from r²SCAN's energies, in the same gap, has (+1/−1) at 1.49 eV.", "At a charge of +1, it has 5 Bi at 3.02 to 3.42 Å, 1 Cu at 3.45 Å and 2 S at 3.53 to 3.60 Å, where S had 5 Bi at 2.70 to 3.46 Å, 1 Cu at 3.55 Å and 2 S at 3.64 Å. At a charge of −1, it has 4 Bi at 2.89 to 3.48 Å and 1 S at 3.12 Å, where S had 4 Bi at 2.70 to 3.46 Å (of which 1 Bi is now 3.61 Å away), and lies 0.9 Å off the site.", "The level (+1/−1) lies so near the conduction-band bottom that the charge −1 may not be stable.", "The remaining notes are on the crystal's structure and ground state.", "Learned potentials relaxed some other structures of this formula and put them higher, and DFT didn't calculate them, so one may still be lower."], "on_the_method": {"known_error": "Twenty donors' levels were 0.13 eV from measured ones on average, but the eight deeper than 0.1 eV were 0.3 off and the worst 1.2."}}, "run_times": {"this_property": ["Our DFT code, r²SCAN single point (68 atoms, 10 k-points): 23 s on 16 vCPUs (AMD EPYC).", "Our DFT code, HSE06 single point with band energies (68 atoms, 6 k-points, bands at 3 k-points): 16 min on 32 vCPUs (Intel Xeon).", "Our DFT code, r²SCAN single point with band energies (68 atoms, 16 k-points, bands at 4 k-points): 26 s on 16 vCPUs (AMD EPYC).", "Our DFT code, r²SCAN DFPT Γ-point phonons, permittivity and Born charges with their ground state (68 atoms, 20 k-points, 88-point k-mesh for the density and further k-points of its own for the field's response): 23 min on 32 vCPUs (AMD EPYC).", "pydefect, finite-size charge corrections, 27 runs: 3 to 26 s each on 4 vCPUs, summing to 3.1 min.", "Its runs, timed or not, include those on the perfect crystal, and the semilocal search for the defect's structures."]}}